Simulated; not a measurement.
{"formula": "Pt3Al", "space_group": "Pm-3m", "property": "surface energy and work function", "of": {"face": "(1 0 0)", "terminations": ["2 Pt, with PtAl at 1.94 Å beneath it as cut", "PtAl, with 2 Pt at 1.95 Å beneath it as cut"]}, "method": {"name": "r²SCAN on a slab", "program": "dft", "known_error": "In our r²SCAN tests, work functions were 0.2 eV too low on average and up to 0.7 (37 faces of 16 crystals), and five elements' mean surface energies within 21% of measurement; compounds' are untested."}, "notes": ["The surface stress is rough: in our test on one face of a metal, it went from 0.8 to 1.9 N/m with the mesh and the thickness.", "The cut breaks 26.4 Pt–Al (2.75 Å) and 26.4 Pt–Pt (2.75 Å) bonds per nm², for the two new faces together.", "The slab's two sides differ, so its energy and stress are their means, and any pair of numbers is in the order of the terminations.", "The slab is bare and stoichiometric. A learned potential (PET-OMat) chose its cut and starting positions, from which r²SCAN relaxed it, with its middle held. A reconstruction may have been missed, and no other thickness was tried.", "The values leave out spin–orbit coupling.", "The remaining notes are on the crystal's structure and ground state.", "A real form can lie above another if it is made at high pressure or temperature. DFT can also misrank two forms, as r²SCAN puts rutile above anatase, and hcp Co above bcc."], "caution": "The crystal's structure or ground state is in some doubt; see the notes after the results.", "structure": {"cell": {"a": 3.889}, "sites": [["Pt", "3c", 0, 0.5, 0.5], ["Al", "1a", 0, 0, 0]], "relaxed_in": "r²SCAN", "starting_structure": "a calculated one from the Materials Project", "slab": {"atoms": 16, "thickness_A": 15.6, "surface_cell": {"a": 3.89, "b": 3.89, "gamma": 90.0}}}, "values": {"mean_surface_energy_J_per_m2": 2.08, "work_function_eV": [5.28, 5.0], "mean_tensile_surface_stress_averaged_over_directions_N_per_m": 1.8, "outer_atoms_move_out_from_slab_middle_A": [{"Pt": -0.1}, {"Pt": 0.01, "Al": -0.14}]}, "ground_state": {"method": "r²SCAN", "program": "dft", "energy_above_hull_meV_per_atom": 17, "magnetic_order": "none"}, "notes_on_the_results": {"notes": ["Another cut of this face gives 2.14 J/m².", "The remaining notes are on the crystal's structure and ground state.", "The crystal lies 17 meV per atom above another structure of this formula, one from the Materials Project in space group P4/mbm."]}, "run_times": {"this_property": ["The learned potential PET-OMat, first guess at the structure, which DFT may not use (4 atoms): 12 s on 4 vCPUs (Intel Xeon).", "The learned potential PET-OMat, screening and relaxations of candidate slabs, 3 runs (at most 112 atoms): from 30 s (1 face) to 60 s (8 faces) on 16 vCPUs (AMD EPYC), summing to 2.5 min.", "r²SCAN relaxation in a fixed cell, 5 runs (cell with vacuum): from 15 s (16 atoms, 100 k-points, 5 steps) to 1.8 min (48 atoms, 36 k-points, 5 steps) on 16 vCPUs, summing to 3.4 min.", "r²SCAN relaxation in a fixed cell (48 atoms, 35 k-points, cell with vacuum, 5 steps): 4 s on one H100 GPU.", "r²SCAN single point, 9 runs: from 13 s (4 atoms, 3,332 k-points) to 4.0 min (48 atoms, 70 k-points, cell with vacuum) on 4 vCPUs, summing to 8.7 min.", "r²SCAN single point, 3 runs (cell with vacuum): from 31 s (24 atoms, 140 k-points) to 2.3 min (48 atoms, 81 k-points) on 16 vCPUs, summing to 3.5 min.", "Together these used 3.1 vCPU-hours and 4 s of an H100.", "These runs were for 6 cuts of its faces together."]}}